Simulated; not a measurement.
{"formula": "BaSrLaBiO6", "space_group": "P-1", "property": "large polarons", "method": {"name": "r²SCAN, by Fröhlich's model and Feynman's solution of it, from the band masses, the Born charges and the vibrations at Γ", "program": "dft", "known_error": "In our tests on six simple semiconductors and halides, the electrons' coupling lay within 20% of the value that follows from measurements in five (listed by Devreese, arXiv:cond-mat/0004497) and was half of it in CuCl (whose measured phonon we took from memory), and holes, edges of d or f bands and compounds of Pb, Bi or Po weren't tested."}, "notes": ["Spin–orbit coupling is left out. Where an edge is made of the levels of Bi, other than s levels, it can change that carrier's mass severalfold, and the other values change with the mass.", "Masses are in electron masses, at the polar phonons' energy from each band edge, and α is the Fröhlich coupling. The model leaves out short-range forces, which can trap a carrier whatever its α.", "Here k is in the reciprocal vectors of the cell that is given.", "The remaining notes are on the crystal's structure and ground state.", "The gap in r²SCAN is typically 20 to 30% too narrow, by our tests."], "caution": "Some of these results are doubtful; see the notes after them.", "values": {"electron_frohlich_coupling": null, "electron_polaron_binding_meV": null, "electron_polaron_mass_m_e": null, "hole_frohlich_coupling": null, "hole_polaron_binding_meV": null, "hole_polaron_mass_m_e": null, "mean_longitudinal_polar_phonon_meV": 52}, "structure": {"cell": {"a": 6.12, "b": 6.2, "c": 8.705, "alpha": 90.3, "beta": 90.54, "gamma": 89.92}, "sites": [["Ba", "2i", 0.0079, 0.5333, 0.75], ["Sr", "2i", 0.4875, 0.0401, 0.7519], ["La", "1a", 0, 0, 0], ["La", "1h", 0.5, 0.5, 0.5], ["Bi", "1b", 0, 0, 0.5], ["Bi", "1e", 0.5, 0.5, 0], ["O", "2i", 0.1003, 0.0134, 0.2669], ["O", "2i", 0.1987, 0.2705, 0.547], ["O", "2i", 0.2244, 0.303, 0.9627], ["O", "2i", 0.2728, 0.8033, 0.5547], ["O", "2i", 0.3138, 0.7807, 0.947], ["O", "2i", 0.4237, 0.5462, 0.234]], "relaxed_in": "r²SCAN", "starting_structure": "a calculated one from the Materials Project"}, "ground_state": {"method": "r²SCAN", "program": "dft", "energy_above_hull_meV_per_atom": 11, "magnetic_order": "none"}, "notes_on_the_results": {"notes": ["ε∞ is 4.35 and ε₀ is 21.9, and 1/ε∞ − 1/ε₀, as a mean over directions, is 0.184. The longitudinal polar modes that screen most lie between 23 and 76 meV. One mean stands for them only roughly.", "Electrons, at Γ: the conductivity mass is 0.58, and α uses ⟨√m⟩² = 0.58. Summed over the polar modes, α is 2.34, and with a mean phonon of 52 meV the length √(ħ/2mω) is 11.3 Å. The polaron is bound by 125 meV, and its mass is 0.91. None of these numbers for the electrons counts as a value, since in r²SCAN another valley at the zone-boundary point k = (0.5, 0.5, 0), or a flat stretch of the band, lies within 0.05 eV of their edge, and the model leaves that out.", "Holes, at the zone-boundary point k = (0, 0.5, −0.5): the conductivity mass is 1.6, and α uses ⟨√m⟩² = 2.3, over 2 bands. Summed over the polar modes, α is 4.64, and with a mean phonon of 52 meV the length √(ħ/2mω) is 5.7 Å. The polaron is bound by 257 meV, and its mass is 7.8. With the band's anisotropy, the coupling is taken to add to the polaron's mass as α = 5.41 would in a round band. The bands' mixing, which is left out, would make the polaron heavier. By direction and band, the masses run from about 1.0 to 10 or more, so one mass stands for them only roughly. So heavy a carrier, with so short a length, may really be a small polaron, which this model doesn't describe. None of these numbers for the holes counts as a value, since in r²SCAN another valley at the zone-boundary point k = (0.5, 0, −0.5), or a flat stretch of the band, lies within 0.05 eV of their edge, and the model leaves that out.", "The remaining notes are on the crystal's structure and ground state.", "Learned potentials relaxed some other structures of this formula and put them higher, and DFT didn't calculate them, so one may still be lower."]}, "run_times": {"this_property": ["r²SCAN DFPT Γ-point phonons, permittivity and Born charges with their ground state (20 atoms, 48 k-points, further k-points of its own for the field's response): 3.0 min on 16 vCPUs (Intel Xeon).", "r²SCAN single point with band energies, 7 runs (20 atoms, 36 k-points): from 11 s (bands at 22 k-points) to 31 s (bands at 189 k-points) on 16 vCPUs (Intel Xeon), summing to 2.0 min.", "r²SCAN single point with band energies (20 atoms, 36 k-points, bands at 7 k-points): 23 s on 4 vCPUs (Intel Xeon).", "Together these used 83 vCPU-minutes."]}}